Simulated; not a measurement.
{"series": "the reactions of one O vacancy (at O134, a vacancy of O) in a stack of amorphous SiO₂ on amorphous InGaZnO₄, by the reagent", "what_changes": "the reagent", "about": "These values are gathered from the members' own records, and the series may have further members that aren't given here. A pair of members is compared in the methods that have both. The methods disagree on it if two put it in opposite orders, each by more than any stated margin, and it's otherwise too close to tell if one is within that margin. Signs are counted likewise. A percentage is null where the mean size is within the margin. Agreement between methods doesn't show that they're right.", "quantities": [{"quantity": "the barrier from the start, in eV", "methods_and_checks": [{"for": ["H that leaves", "a proton that strips its H"], "about": "Plane-wave PAW DFT, with waves that fade out about a cutoff of 510 eV and end at 561, the one k-point (¼, ¼, ¼) and 0.01 eV of Gaussian smearing. A learned potential proposed each route, and r²SCAN and HSE06 each relaxed its ends and its elastic band, unless a member's note says otherwise. The other hybrids are single points on HSE06's path, and the other functionals on r²SCAN's. Each member has its own lowest route, so the partner atoms can differ, as well as what the series changes. A route has a start and an end. Each is this route's own local minimum, with the reactants or the products side by side, and their lowest form can lie well under it. Against 10 measured activation energies of H₂'s reaction with dangling bonds and of the H's loss, with zero-point terms, HSE06 was 0.35 eV off on average (16% of their size). That missed our marks, but beat predicting no change between like cases. The others' mean misses were: HISS 0.36 eV (17%), r²SCAN 0.39 eV (18%). At the Si and Ge of a channel, its barriers counted from H₂ in the gas were on average 0.33 eV too low (21%), and its energies to free an H atom 0.48 eV too high (18%). Some of the measured barriers count from H₂ dissolved in the oxide, which could move that first error by 0.1 eV (6%) either way. Those are all in Si, SiGe, SiC or SiO₂, and no other material's, passivant's or step's energy was checked."}, {"for": ["H₂"], "about": "Plane-wave PAW DFT, with waves that fade out about a cutoff of 510 eV and end at 561, the one k-point (¼, ¼, ¼) and 0.01 eV of Gaussian smearing. A learned potential proposed each route, and r²SCAN and HSE06 each relaxed its ends and its elastic band, unless a member's note says otherwise. The other hybrids are single points on HSE06's path, and the other functionals on r²SCAN's. Each member has its own lowest route, so the partner atoms can differ, as well as what the series changes. A route has a start and an end. Each is this route's own local minimum, with the reactants or the products side by side, and their lowest form can lie well under it. A site alone was relaxed once from the clean stack's structure, with no search for lower forms. Against 10 measured activation energies of H₂'s reaction with dangling bonds and of the H's loss, with zero-point terms, HSE06 was 0.35 eV off on average (16% of their size). That missed our marks, but beat predicting no change between like cases. The others' mean misses were: HISS 0.36 eV (17%), r²SCAN 0.39 eV (18%). At the Si and Ge of a channel, its barriers counted from H₂ in the gas were on average 0.33 eV too low (21%), and its energies to free an H atom 0.48 eV too high (18%). Some of the measured barriers count from H₂ dissolved in the oxide, which could move that first error by 0.1 eV (6%) either way. Those are all in Si, SiGe, SiC or SiO₂, and no other material's, passivant's or step's energy was checked."}], "members": [{"member": "H that leaves", "note": "The step is H in the O vacancy → the vacancy + H on a nearby anion, in a cell of charge +1. In r²SCAN another route's end, with the products placed otherwise, lies 0.26 eV under this one's, so the barrier from there is that much higher.", "HSE06": 1.29, "HISS": 1.51, "r²SCAN": 1.2}, {"member": "H₂", "note": "The step is the O vacancy + H₂ → 2 H on its cations. In r²SCAN the program warned that an end may lie above its minimum, which would make the barrier from it too low. In r²SCAN another route's end, with the products placed otherwise, lies 0.20 eV under this one's, so the barrier from there is that much higher.", "HSE06": 0.91, "HISS": 0.92, "r²SCAN": 0.86, "r²SCAN+rVV10": 0.88, "RPBE": 1.05}, {"member": "a proton that strips its H", "note": "The step is H in the O vacancy + H on a nearby anion → the vacancy + H₂, in a cell of charge +2. In r²SCAN another route's start, with the reactants placed otherwise, lies 0.13 eV under this one's, so the barrier from there is that much higher.", "HSE06": 1.13, "HISS": 1.23, "r²SCAN": 1.11}], "agreement": {"margin": 0.05, "all methods": {"on_each_member's_sign": {"agree": 3, "disagree": 0}, "on_each_pair's_order": {"agree": 3, "disagree": 0}}, "HISS against HSE06": {"on_each_member's_sign": {"agree": 3, "disagree": 0}, "on_each_pair's_order": {"agree": 3, "disagree": 0}, "mean_difference": 0.11, "mean_absolute_difference_as_percent_of_the_mean_size": 9.9, "mean_absolute_difference_in_changes_between_members_as_percent_of_their_mean_size": 55.3}, "r²SCAN against HSE06": {"on_each_member's_sign": {"agree": 3, "disagree": 0}, "on_each_pair's_order": {"agree": 3, "disagree": 0}, "mean_difference": -0.0533, "mean_absolute_difference_as_percent_of_the_mean_size": 4.8, "mean_absolute_difference_in_changes_between_members_as_percent_of_their_mean_size": 18.4}}}, {"quantity": "the reverse barrier, in eV", "methods_and_checks": [{"for": ["H that leaves", "a proton that strips its H"], "about": "Plane-wave PAW DFT, with waves that fade out about a cutoff of 510 eV and end at 561, the one k-point (¼, ¼, ¼) and 0.01 eV of Gaussian smearing. A learned potential proposed each route, and r²SCAN and HSE06 each relaxed its ends and its elastic band, unless a member's note says otherwise. The other hybrids are single points on HSE06's path, and the other functionals on r²SCAN's. Each member has its own lowest route, so the partner atoms can differ, as well as what the series changes. A route has a start and an end. Each is this route's own local minimum, with the reactants or the products side by side, and their lowest form can lie well under it. Against 10 measured activation energies of H₂'s reaction with dangling bonds and of the H's loss, with zero-point terms, HSE06 was 0.35 eV off on average (16% of their size). That missed our marks, but beat predicting no change between like cases. The others' mean misses were: HISS 0.36 eV (17%), r²SCAN 0.39 eV (18%). At the Si and Ge of a channel, its barriers counted from H₂ in the gas were on average 0.33 eV too low (21%), and its energies to free an H atom 0.48 eV too high (18%). Some of the measured barriers count from H₂ dissolved in the oxide, which could move that first error by 0.1 eV (6%) either way. Those are all in Si, SiGe, SiC or SiO₂, and no other material's, passivant's or step's energy was checked."}, {"for": ["H₂"], "about": "Plane-wave PAW DFT, with waves that fade out about a cutoff of 510 eV and end at 561, the one k-point (¼, ¼, ¼) and 0.01 eV of Gaussian smearing. A learned potential proposed each route, and r²SCAN and HSE06 each relaxed its ends and its elastic band, unless a member's note says otherwise. The other hybrids are single points on HSE06's path, and the other functionals on r²SCAN's. Each member has its own lowest route, so the partner atoms can differ, as well as what the series changes. A route has a start and an end. Each is this route's own local minimum, with the reactants or the products side by side, and their lowest form can lie well under it. A site alone was relaxed once from the clean stack's structure, with no search for lower forms. Against 10 measured activation energies of H₂'s reaction with dangling bonds and of the H's loss, with zero-point terms, HSE06 was 0.35 eV off on average (16% of their size). That missed our marks, but beat predicting no change between like cases. The others' mean misses were: HISS 0.36 eV (17%), r²SCAN 0.39 eV (18%). At the Si and Ge of a channel, its barriers counted from H₂ in the gas were on average 0.33 eV too low (21%), and its energies to free an H atom 0.48 eV too high (18%). Some of the measured barriers count from H₂ dissolved in the oxide, which could move that first error by 0.1 eV (6%) either way. Those are all in Si, SiGe, SiC or SiO₂, and no other material's, passivant's or step's energy was checked."}], "members": [{"member": "H that leaves", "note": "The step is H in the O vacancy → the vacancy + H on a nearby anion, in a cell of charge +1. In r²SCAN another route's end, with the products placed otherwise, lies 0.26 eV under this one's, so the barrier from there is that much higher.", "HSE06": 1.16, "HISS": 1.26, "r²SCAN": 1.07}, {"member": "H₂", "note": "The step is the O vacancy + H₂ → 2 H on its cations. In r²SCAN the program warned that an end may lie above its minimum, which would make the barrier from it too low. In r²SCAN another route's end, with the products placed otherwise, lies 0.20 eV under this one's, so the barrier from there is that much higher.", "HSE06": 1.27, "HISS": 1.43, "r²SCAN": 1.18, "r²SCAN+rVV10": 1.17, "RPBE": 1.07}, {"member": "a proton that strips its H", "note": "The step is H in the O vacancy + H on a nearby anion → the vacancy + H₂, in a cell of charge +2. In r²SCAN another route's start, with the reactants placed otherwise, lies 0.13 eV under this one's, so the barrier from there is that much higher.", "HSE06": 0.11, "HISS": 0.15, "r²SCAN": 0.09}], "agreement": {"margin": 0.05, "all methods": {"on_each_member's_sign": {"agree": 3, "disagree": 0}, "on_each_pair's_order": {"agree": 3, "disagree": 0}}, "HISS against HSE06": {"on_each_member's_sign": {"agree": 3, "disagree": 0}, "on_each_pair's_order": {"agree": 3, "disagree": 0}, "mean_difference": 0.1, "mean_absolute_difference_as_percent_of_the_mean_size": 11.8, "mean_absolute_difference_in_changes_between_members_as_percent_of_their_mean_size": 10.3}, "r²SCAN against HSE06": {"on_each_member's_sign": {"agree": 3, "disagree": 0}, "on_each_pair's_order": {"agree": 3, "disagree": 0}, "mean_difference": -0.0667, "mean_absolute_difference_as_percent_of_the_mean_size": 7.9, "mean_absolute_difference_in_changes_between_members_as_percent_of_their_mean_size": 6.0}}}, {"quantity": "the reaction energy, in eV", "methods_and_checks": [{"for": ["H that leaves", "a proton that strips its H"], "about": "Plane-wave PAW DFT, with waves that fade out about a cutoff of 510 eV and end at 561, the one k-point (¼, ¼, ¼) and 0.01 eV of Gaussian smearing. A learned potential proposed each route, and r²SCAN and HSE06 each relaxed its ends and its elastic band, unless a member's note says otherwise. The other hybrids are single points on HSE06's path, and the other functionals on r²SCAN's. Each member has its own lowest route, so the partner atoms can differ, as well as what the series changes. A route has a start and an end. Each is this route's own local minimum, with the reactants or the products side by side, and their lowest form can lie well under it. Against 10 measured activation energies of H₂'s reaction with dangling bonds and of the H's loss, with zero-point terms, HSE06 was 0.35 eV off on average (16% of their size). That missed our marks, but beat predicting no change between like cases. The others' mean misses were: HISS 0.36 eV (17%), r²SCAN 0.39 eV (18%). At the Si and Ge of a channel, its barriers counted from H₂ in the gas were on average 0.33 eV too low (21%), and its energies to free an H atom 0.48 eV too high (18%). Some of the measured barriers count from H₂ dissolved in the oxide, which could move that first error by 0.1 eV (6%) either way. Those are all in Si, SiGe, SiC or SiO₂, and no other material's, passivant's or step's energy was checked."}, {"for": ["H₂"], "about": "Plane-wave PAW DFT, with waves that fade out about a cutoff of 510 eV and end at 561, the one k-point (¼, ¼, ¼) and 0.01 eV of Gaussian smearing. A learned potential proposed each route, and r²SCAN and HSE06 each relaxed its ends and its elastic band, unless a member's note says otherwise. The other hybrids are single points on HSE06's path, and the other functionals on r²SCAN's. Each member has its own lowest route, so the partner atoms can differ, as well as what the series changes. A route has a start and an end. Each is this route's own local minimum, with the reactants or the products side by side, and their lowest form can lie well under it. A site alone was relaxed once from the clean stack's structure, with no search for lower forms. Against 10 measured activation energies of H₂'s reaction with dangling bonds and of the H's loss, with zero-point terms, HSE06 was 0.35 eV off on average (16% of their size). That missed our marks, but beat predicting no change between like cases. The others' mean misses were: HISS 0.36 eV (17%), r²SCAN 0.39 eV (18%). At the Si and Ge of a channel, its barriers counted from H₂ in the gas were on average 0.33 eV too low (21%), and its energies to free an H atom 0.48 eV too high (18%). Some of the measured barriers count from H₂ dissolved in the oxide, which could move that first error by 0.1 eV (6%) either way. Those are all in Si, SiGe, SiC or SiO₂, and no other material's, passivant's or step's energy was checked."}], "members": [{"member": "H that leaves", "note": "The step is H in the O vacancy → the vacancy + H on a nearby anion, in a cell of charge +1. In r²SCAN another route's end, with the products placed otherwise, lies 0.26 eV under this one's, so the barrier from there is that much higher.", "HSE06": 0.13, "HISS": 0.25, "r²SCAN": 0.13}, {"member": "H₂", "note": "The step is the O vacancy + H₂ → 2 H on its cations. In r²SCAN the program warned that an end may lie above its minimum, which would make the barrier from it too low. In r²SCAN another route's end, with the products placed otherwise, lies 0.20 eV under this one's, so the barrier from there is that much higher.", "HSE06": -0.36, "HISS": -0.51, "r²SCAN": -0.32, "r²SCAN+rVV10": -0.29, "RPBE": -0.02}, {"member": "a proton that strips its H", "note": "The step is H in the O vacancy + H on a nearby anion → the vacancy + H₂, in a cell of charge +2. In r²SCAN another route's start, with the reactants placed otherwise, lies 0.13 eV under this one's, so the barrier from there is that much higher.", "HSE06": 1.03, "HISS": 1.08, "r²SCAN": 1.02}], "agreement": {"margin": 0.05, "all methods": {"on_each_member's_sign": {"agree": 2, "disagree": 0, "too_close_to_tell": 1}, "on_each_pair's_order": {"agree": 3, "disagree": 0}}, "HISS against HSE06": {"on_each_member's_sign": {"agree": 3, "disagree": 0}, "on_each_pair's_order": {"agree": 3, "disagree": 0}, "mean_difference": 0.00667, "mean_absolute_difference_as_percent_of_the_mean_size": 21.1, "mean_absolute_difference_in_changes_between_members_as_percent_of_their_mean_size": 19.4}, "r²SCAN against HSE06": {"on_each_member's_sign": {"agree": 3, "disagree": 0}, "on_each_pair's_order": {"agree": 3, "disagree": 0}, "mean_difference": 0.01, "mean_absolute_difference_as_percent_of_the_mean_size": 3.3, "mean_absolute_difference_in_changes_between_members_as_percent_of_their_mean_size": 3.6}}}]}